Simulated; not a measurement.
{"formula": "Y6Mg5Ga", "space_group": "Cmmm", "property": "relaxed structure and formation energy", "method": {"name": "r²SCAN", "program": "dft", "known_error": "On alloys and other crystals with few anions or none in our tests, it missed measured formation enthalpies by 0.05 eV per atom and volumes by 1.5% on average. Its competing phases and elements may have used any of our builds. Put on one zero, their energies agreed within 0.13 meV per atom in nine of ten, but about one magnetic run in fifty ended in another state."}, "notes": ["A learned potential took the relaxation's first steps, and DFT finished it. No distortion of lower symmetry was looked for, except any that an order of spins or orbitals brings, so the crystal may be unstable against one.", "The hull is built from a list of measured and predicted phases of these elements, in the same method. Most of those were relaxed by a learned potential and then loosely by DFT, which in a few left the potential's cell as it was.", "In our tests the cohesive energies of 22 transition metals missed by 0.4 eV per atom on average, and a compound carries its elements' errors in proportion.", "The states at the Fermi level are averaged over about 0.1 eV.", "A label such as Y1 counts that element's sites, in the structure's order.", "The formation energy is relative to hcp Y (ferromagnetic in r²SCAN, unlike the real metal; the moments lower that metal by about 40 meV per Y atom), hcp Mg and α-Ga.", "Our list of phases has no other structure of this formula, so none was compared."], "structure": {"cell": {"a": 5.321, "b": 16.011, "c": 7.516}, "sites": [["Y", "4k", 0, 0, 0.2617], ["Y", "8n", 0, 0.3395, 0.2567], ["Mg", "2b", 0.5, 0, 0], ["Mg", "4i", 0, 0.169, 0], ["Mg", "4j", 0, 0.1742, 0.5], ["Ga", "2c", 0.5, 0, 0.5]], "relaxed_in": "r²SCAN", "before_relaxation": {"source": "a guess, made by putting other elements into a known structure and scaling its cell", "space_group": "Cmmm", "cell": {"a": 5.315, "b": 16.003, "c": 7.501}, "sites": [["Y", "4k", 0, 0, 0.249], ["Y", "8n", 0, 0.3332, 0.2478], ["Mg", "2b", 0.5, 0, 0], ["Mg", "4i", 0, 0.167, 0], ["Mg", "4j", 0, 0.1713, 0.5], ["Ga", "2c", 0.5, 0, 0.5]]}}, "values": {"formation_energy_eV_per_atom": -0.207, "energy_above_hull_meV_per_atom": 19, "cohesive_energy_eV_per_atom": 3.22, "band_gap_eV": 0.0, "states_at_fermi_level_per_eV_per_atom": 1.01, "unenhanced_sommerfeld_coefficient_mJ_per_K2_per_mol_of_atoms": 2.39, "density_g_per_cm3": 3.76, "volume_Å3_per_atom": 26.68, "magnetic_order": "none", "dimensions_of_bonding": 3, "is_polar": false, "nearest_neighbours_Å": {"Y–Ga": 3.15, "Y–Mg": 3.21}, "neighbours": {"Y1": "2 Ga at 3.21 Å, 6 Mg (4 at 3.31 and 2 at 3.35 Å) and 5 Y (1 at 3.58 and 4 at 3.70 Å)", "Y2": "1 Ga at 3.15 Å, 7 Mg at 3.21 to 3.34 Å and 3 Y (1 at 3.66 and 2 at 3.70 Å)", "Mg1": "8 Y (4 at 3.21 and 4 at 3.31 Å)", "Mg2": "8 Y (4 at 3.29, 2 at 3.34 and 2 at 3.35 Å) and 6 Mg (2 at 3.71, 2 at 3.76 and 2 at 3.79 Å)", "Mg3": "8 Y (2 at 3.22, 4 at 3.24 and 2 at 3.31 Å) and 2 Mg at 3.60 Å", "Ga": "8 Y (4 at 3.15 and 4 at 3.21 Å) [cube]"}, "shortest_distances_of_other_pairs_Å": {"Mg–Ga": 3.76}, "lowest_mixture_of_other_formulas": [{"formula": "YMg", "space_group": "Pm-3m", "share_of_atoms": 0.778, "formation_energy_eV_per_atom": -0.112, "structure_is_from": "the Materials Project"}, {"formula": "Y3Ga2", "space_group": "I4/mcm", "share_of_atoms": 0.139, "formation_energy_eV_per_atom": -0.653, "structure_is_from": "the Materials Project"}, {"formula": "YMgGa", "space_group": "P-62m", "share_of_atoms": 0.083, "formation_energy_eV_per_atom": -0.58, "structure_is_from": "the Materials Project"}], "energy_above_that_mixture_meV_per_atom": 19}, "notes_on_the_results": {"notes": ["No lower state came from starting with parallel or opposed spins."]}, "run_times": {"relaxation_and_ground_state": ["The learned potential PET-MAD, first guess at the structure, which DFT may not use (12 atoms): 8 s on 4 vCPUs (AMD EPYC).", "r²SCAN single point, 11 runs (12 atoms): from 12 s (120 k-points, light settings) to 60 s (120 k-points, spin-polarised, light settings) on 4 vCPUs (AMD EPYC), summing to 6.5 min.", "r²SCAN single point, 5 runs: from 9 s (12 atoms, 320 k-points) to 23 s (12 atoms, 120 k-points, spin-polarised, light settings) on 16 vCPUs (AMD EPYC), summing to 84 s.", "r²SCAN relaxation (12 atoms, 144 k-points, 4 steps): 12 s on 16 vCPUs (AMD EPYC).", "r²SCAN single point with band energies (12 atoms, 144 k-points, bands at 134 k-points): 15 s on 16 vCPUs (AMD EPYC).", "Together these used 56 vCPU-minutes."]}}